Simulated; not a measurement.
{"step": "SiFN(CH3)2* → N(CH3)2* + SiF*", "face": "CoSi(100)", "about": "Part of a network of reactions for the thermal atomic layer deposition of CoSi on itself. The slab was cut from the crystal at rev-vdW-DF2's lattice (a = 4.419 Å), and is 7.5 Å thick, with its lowest 50% of atoms held and Co and Si outermost. In rev-vdW-DF2 it had the lowest surface energy, by only 1 to 3%, of 29 endings of 6 low-index faces that aren't polar, each in its smallest cell, at chemical potentials midway between those of the film's equilibria with its two neighbouring solids. In rev-vdW-DF2's tests of this slab with Cl, CO and an adatom, a finer k-mesh than the energies' moved an energy of adsorption by up to 0.008 eV (0.5%), a wider cell (where the site was the same) by 0.005 eV (0.3%), and more held layers by 0.01 eV (0.7%), where the percentages are of those energies' mean size. The clean slab has no moment in rev-vdW-DF2, but r²SCAN+rVV10 has a magnetic state that is 20 meV an atom lower, which isn't used.", "method": "Plane-wave PAW DFT in our DFT code. rev-vdW-DF2 made the structures and vibrations, from starts that learned potentials proposed, and r²SCAN+rVV10, optB88-vdW and RPBE are single points on those structures. optB88-vdW is close kin to rev-vdW-DF2, so their agreement shows little, and RPBE has no dispersion, so it binds large fragments too weakly. A star marks what is adsorbed. Each fragment is alone in its cell on a clean face, where a film that grows is crowded and rough. Energies are electronic, with no zero-point energy unless they say so. The slab is Co48Si48, with its lowest 48 atoms held, in a cell of 1.17 nm² by 25 Å, with a dipole correction. Its k-mesh is 2×2 shifted for structures and 3×3 for energies, which are extrapolated from a Gaussian smearing of 0.2 eV. Each energy had a search for lower electronic states. rev-vdW-DF2's also tested for a magnet, and the other methods have spin only where it found one. Wavenumbers are with the slab held still, so by the reduced mass the stretch of a bond to one of its atoms is too low, by up to about half where that atom is much the lighter. Reactants and products are each at their lowest found, and apart, from runs that aren't among those timed here. Atoms count as bonded within 1.22 times the sum of their covalent radii plus 0.1 Å, and hollows of different stacking aren't told apart.", "search": "The learned potential PET-MAD began 18 scans and 40 guesses with the bonds half made, and refined the lowest, which it also tried at 24 other places. Another learned potential climbed from 32 copies of the lowest tops. DFT tried 4 of the lowest paths, and a lower one may exist. Moves between sites and conformers are taken to be faster than the step. One calculator jumped between all these structures, which is the likely cause of any warning on its trajectory's energy.", "known_errors": ["Against 15 barriers of small molecules on Ru, Rh, Ir and NiAl, derived from measurements (three are those of functionals that match molecular beams, one of them RPBE), the mean absolute error was 0.41 eV (46% of the mean size) in rev-vdW-DF2, 0.50 (55%) in r²SCAN+rVV10, 0.35 (39%) in optB88-vdW and 0.16 (18%) in RPBE. On average rev-vdW-DF2 put the 7 from the gas 0.56 eV (77%) too low, the 5 splittings on the surface 0.29 eV (31%) too low and the 3 recombinations 0.28 eV (22%) too high. In rev-vdW-DF2, 29 differences between them of over 0.2 eV (0.87 on average) were 58% off, and 86% had the right sign. So rev-vdW-DF2 missed our pass mark (0.2 eV and 25%, with differences under 50% off and 85% right in sign). RPBE met it. Trends between faces are barely tested. No measured case had a halogen, a precursor or a large ligand, or was on Mo or a silicide.", "A random 162 steps were searched again on PET-MAD alone, about three times as hard and from another seed. In rev-vdW-DF2 its top was over 0.1 eV lower (about 14% of a typical barrier) in 24, and that much higher in 11. Only 10 of the lower ones were converged saddles that lead to the products, and those were at most 0.5 eV lower.", "As a test of the program alone, VASP made r²SCAN+rVV10 single points on the same structures for 1099 steps of smaller fragments without spin. Its barriers differed from our DFT code's by a mean 0.004 eV (0.6% of their mean size), and by at most 0.03."], "outcome": "The top is a saddle that was converged on DFT's forces, with a negative curvature along its mode. DFT relaxations from its two sides gave the structures before and after it. Those could stop at 0.05 eV/Å, so either may be a shelf and no true minimum.", "top_above_the_reactants_eV": {"rev-vdW-DF2": 1.04, "r²SCAN+rVV10": 1.12, "optB88-vdW": 1.0, "RPBE": 0.93, "range": "0.19 eV, 19% of their mean size (0.12 eV without RPBE)"}, "reaction_energy_eV": {"rev-vdW-DF2": 0.34, "r²SCAN+rVV10": 0.4, "optB88-vdW": 0.34, "RPBE": 0.27, "range": "0.13 eV, 39% of their mean size (0.06 eV without RPBE)", "signs": "agree"}, "rates": {"about": "By transition-state theory, at kT/h over the highest in free energy of the top and the two sides, with no tunnelling, diffusion or count of equivalent paths. Where two fragments meet, a constant is per site, and is to be multiplied by both coverages. The adsorbate's atoms vibrate harmonically on a rigid slab, with imaginary modes and those under 50 cm⁻¹ raised to that, which understates the entropy of what is loosely bound.", "°C": [200, 300, 400], "forward": {"rev-vdW-DF2_zero_point_change_to_the_top_eV": -0.04, "rev-vdW-DF2_prefactor_over_the_top_at_300_°C_per_s": "1.7e+13", "log10_rate_constant_per_s": {"rev-vdW-DF2": [2.6, 4.5, 5.8], "r²SCAN+rVV10": [1.7, 3.8, 5.2], "optB88-vdW": [3.0, 4.8, 6.1], "RPBE": [3.7, 5.4, 6.6], "range": [2.0, 1.6, 1.4], "range_without_RPBE": [1.3, 1.0, 0.9]}}, "backward": {"rev-vdW-DF2_zero_point_change_to_the_top_eV": -0.02, "rev-vdW-DF2_prefactor_over_the_top_at_300_°C_per_s": "5.9e+12", "log10_rate_constant_per_s": {"rev-vdW-DF2": [5.6, 6.9, 7.8], "r²SCAN+rVV10": [5.4, 6.7, 7.6], "optB88-vdW": [6.0, 7.2, 8.1], "RPBE": [5.9, 7.2, 8.0], "range": [0.6, 0.5, 0.5], "range_without_RPBE": [0.6, 0.5, 0.5]}}}, "in_rev-vdW-DF2": {"apart": {"SiFN(CH3)2*": "N to 1 Si; Si to 2 Co and 2 Si", "N(CH3)2*": "N to 1 Co and 1 Si", "SiF*": "Si to 2 Co and 2 Si"}, "along_the_path": {"before": {"eV_against_the_top_on_the_structures_mesh": -0.79, "parting_N5–Si10_Å": 1.93, "bonded": "N to 1 Si; Si to 2 Co and 3 Si"}, "top": {"eV_against_the_top_on_the_structures_mesh": 0.0, "parting_N5–Si10_Å": 3.15, "bonded": "N to 1 Si; Si to 2 Co and 2 Si"}, "after": {"eV_against_the_top_on_the_structures_mesh": -0.48, "parting_N5–Si10_Å": 3.65, "bonded": "N to 1 Co and 1 Si; Si to 2 Co and 2 Si"}}, "at_the_top": {"bonds_to_the_slab_Å": {"N5–Si(s)": [1.78], "Si10–Co(s)": [2.15, 2.25], "Si10–Si(s)": [2.37, 2.82]}, "own_bonds_Å": {"C1–N5": 1.46, "N5–C6": 1.46, "Si10–F11": 1.61}, "bader_charge_e": -0.42, "bader_charges_e": {"C1": 0.33, "N5": -1.38, "C6": 0.34, "Si10": 1.1, "F11": -0.86}, "work_function_eV": {"clean": 4.79, "with_it": 4.55}, "d_band_centre_of_the_bonded_atoms_when_clean_eV": -1.2, "largest_move_of_a_slab_atom_Å": 0.21, "wavenumbers_cm-1": "82i 78 83 110 139 165 190 227 232 268 280 297 310 511 853 924 1031 1065 1110 1138 1225 1380 1393 1406 1418 1432 1458 2859 2889 2917 2936 2950 2994", "structure_Å": "C1 0.00 0.00 2.75; H2 0.24 1.03 3.08; H3 0.86 -0.38 2.17; H4 -0.12 -0.64 3.64; N5 -1.21 -0.03 1.94; C6 -2.38 0.41 2.69; H7 -2.33 1.49 2.93; H8 -3.31 0.23 2.13; H9 -2.45 -0.14 3.65; Si10 -2.55 -2.82 1.30; F11 -2.69 -2.47 2.86; Si(s) -1.01 -0.33 0.20; Co(s) -2.65 -1.89 -0.75; Si(s) -0.49 -2.84 -0.63; Si(s) -4.37 -3.56 -0.02; Co(s) -2.04 -4.45 -0.02"}}, "run_times": ["a search for a fragment's poses with the learned potential PET-MAD (107 atoms): 1,060 s on 16 vCPUs (AMD EPYC).", "a search for a step's saddles with the learned potential PET-MAD (107 atoms): 1,226 s on 16 vCPUs (AMD EPYC).", "rev-vdW-DF2 search for a saddle and its ends in our DFT code, with the learned potential PET-MAD choosing the steps, 2 runs (107 atoms): 488 to 3,388 s each on 16 vCPUs (AMD EPYC, Intel Xeon).", "rev-vdW-DF2 relaxation of a slab in our DFT code (96 atoms): 26 s on 16 vCPUs (AMD EPYC).", "rev-vdW-DF2 single point on a slab in our DFT code, with a search for lower electronic states, 3 runs (96 to 107 atoms): 18 to 480 s each on 16 vCPUs (AMD EPYC).", "r²SCAN+rVV10 single point on a slab in our DFT code, with a search for lower electronic states, 2 runs (96 to 107 atoms): 173 to 603 s each on 16 vCPUs (AMD EPYC, Intel Xeon).", "optB88-vdW single point on a slab in our DFT code, with a search for lower electronic states, 2 runs (96 to 107 atoms): 42 to 79 s each on 16 vCPUs (AMD EPYC, Intel Xeon).", "RPBE single point on a slab in our DFT code, with a search for lower electronic states, 2 runs (96 to 107 atoms): 36 to 55 s each on 16 vCPUs (AMD EPYC).", "searches for saddles and their ends with a learned potential, and not DFT (107 atoms): 36 s on one shared H100.", "rev-vdW-DF2 force constants of an adsorbate by finite differences in our DFT code, 2 runs (107 atoms): 637 to 840 s each on 16 vCPUs (Intel Xeon)."]}